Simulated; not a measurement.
{"formula": "Y4Ge2N", "space_group": "I4/mmm", "property": "optical response and colour of a metal", "method": {"name": "r²SCAN", "program": "dft", "known_error": "In our tests on 21 metals, its reflectance near 633 nm missed the measured one by 4 percentage points in the median, but by 19 to 28 in copper, TiN and AuAl₂, and in an earlier test by 38 in VN."}, "notes": ["The spectrum is that of independent particles, without local fields or spin–orbit coupling. The free electrons' damping isn't calculated, but taken as 0.1 eV. The transitions between bands are smeared by 0.1 eV, and their lifetimes, which would smooth peaks and dips, are left out.", "A reflectance is a flat surface's at normal incidence, and the colour is that of its mirror reflection in daylight. They and ε are means over polarisations. The film is free-standing and has that mean ε, and the sunlight is AM1.5G. The sphere is far smaller than the wavelength, and a value for a range is a mean over photon energy.", "The lowest plasmon is taken as the first energy at which ε₁ rises through zero with an ε₂ under 2, or under 5 if that zero is sharp. The strongest peak of energy loss can lie far higher. Over 8 eV ε₁ often grazes zero, so the plasmon can be many eV wide, and another zero could have counted. Its energy hasn't been tested against measurement."], "values": {"unscreened_plasma_energy_of_free_electrons_eV": 2.59, "least_unscreened_plasma_energy_over_polarisations_eV": 2.5, "polarisation_of_plasmon_and_onset": "none, as they are those of the mean ε", "lowest_plasmon_eV": 13.99, "interband_onset_eV": null, "reflectance_percent": {"450 nm": 34, "550 nm": 45, "633 nm": 42, "650 nm": 42}, "permittivity_at_633_nm": {"ε1": 7.8, "ε2": 14}, "interband_ε2": {"0.5 eV": 37, "0.75 eV": 19, "1 eV": 12, "1.25 eV": 9.0, "1.5 eV": 11, "2 eV": 14, "3 eV": 9.4, "5 eV": 9.6}, "colour_CIELAB": {"L*": 72, "a*": -5, "b*": 10, "C*": 11}, "sunlight_absorbed_by_an_opaque_piece_percent": 57, "daylight_through_a_10_nm_film_percent": 32, "width_of_hyperbolic_range_eV": 0.0, "absorption_of_a_small_sphere_in_water_um2_per_um3": {"400 to 700 nm": 16, "700 to 1350 nm": 7.6}, "mean_interband_ε2_from_800_to_2500_nm": 16}, "structure": {"cell": {"a": 4.577, "c": 15.252}, "sites": [["Y", "4c", 0, 0.5, 0], ["Y", "4e", 0, 0, 0.1696], ["Ge", "4e", 0, 0, 0.3617], ["N", "2a", 0, 0, 0]], "relaxed_in": "r²SCAN", "starting_structure": "a calculated one from the Alexandria database"}, "ground_state": {"method": "r²SCAN", "program": "dft", "energy_above_hull_meV_per_atom": 100, "magnetic_order": "none"}, "notes_on_the_results": {"notes": ["The free electrons' plasma energy is 2.59 eV (2.6 across c and 2.5 along c). The mean ε₁ first rises through zero at 1.05 eV, but with an ε₂ of 11 that is too damped to count as a plasmon. The lowest zero that is sharp, or has little loss, is the plasmon at 13.99 eV.", "Up to 8 eV, the mean ε₂ of the transitions between bands has local peaks of 15 at 2.2 eV, 13 at 3.9 eV and 9.5 at 5.0 eV. It is already over 1 at 0.3 eV, the lowest energy that is looked at, so no onset is given. A clear window, in which it stays under 1 just above the plasmon, is looked for only where the plasmon lies under 5 eV.", "Between 0.5 and 5 eV, a small sphere of it in water absorbs with its most prominent peak at 4.64 eV, where its cross-section for each volume is 57 μm² per μm³ and ε is −1.6 + 7.2i for the polarisation that absorbs most. The sphere's plasmon needs ε₁ near −3.5 and a small ε₂.", "From 4.96 eV to 5.62 eV, ε₁ is negative for one polarisation and positive for another, and that is the widest of several such stretches. But to count as hyperbolic it has to be larger in size than ε₂ in both, and no such range is 0.05 eV wide. Within that stretch it comes nearest at 5.44 eV, where ε is −2.2 + 7.0i across c and 2.2 + 8.4i along c."]}, "run_times": {"this_property": ["r²SCAN single point with independent-particle optics (7 atoms, 400 k-points, 66 empty bands): 12 min on 4 vCPUs (AMD EPYC)."]}}